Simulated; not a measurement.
{"formula": "Ba3InSe4Br", "space_group": "I4/mcm", "property": "point defect", "of": {"defect": "Br on Se's site"}, "method": {"name": "DD-RSH-CAM supercell at one k-point, with the atoms held where r²SCAN+rVV10 left them after a search in PBEsol, and corrected for its size", "program": "VASP 6.6.1, with our DFT code for the band gap and the permittivities, and pydefect 0.10.1 for the correction"}, "notes": ["Charges from +1 to −1 were calculated, in a supercell of 54 atoms whose images lie 9.7 Å apart. There, at one mean-value k-point, away from Γ, VASP relaxed twelve defect structures with PBEsol, and then, with r²SCAN+rVV10, the best at each charge that the defect held. A relaxation stops, often at its first step in the second functional, once it is predicted to gain under 4 meV more in the first or 8 meV in the second, and that gain is counted. One that runs out of steps may have up to 50 meV left. The size correction (after Kumagai and Oba) uses a static permittivity of 16 to 20 by axis.", "VASP then ran DD-RSH-CAM on four of the defect's structures and on the perfect cell, with the atoms held. Those are the states that were stable in r²SCAN or might become so, and the hybrid hasn't tested any other charge. The valence-band top is the perfect cell's highest level, moved by r²SCAN's step from its k-point to the true top, and the gap of 3.7 eV is DD-RSH-CAM's by our DFT code. DD-RSH-CAM's share of exact exchange falls from 100% at short range to 19% at long range, which is the inverse of the crystal's electronic permittivity, and is half way between at 0.4 Å.", "Only the nearest neighbours are listed, so longer bonds may be left out.", "The remaining notes are on the crystal's structure and ground state.", "The gap in r²SCAN+rVV10 is typically 20 to 30% too narrow, by our tests."], "values": {"host_band_gap_eV": 3.72, "stable_charges": [1, -1], "transition_levels": [{"charges": "+1/-1", "above_valence_band_eV": 2.84, "below_conduction_band_eV": 0.89}]}, "structure": {"cell": {"a": 8.663, "c": 14.992}, "sites": [["Ba", "4a", 0, 0, 0.25], ["Ba", "8h", 0.1506, 0.6506, 0], ["In", "4b", 0, 0.5, 0.25], ["Se", "16l", 0.1614, 0.6614, 0.3578], ["Br", "4c", 0, 0, 0]], "relaxed_in": "r²SCAN+rVV10", "starting_structure": "a calculated one from the Open Quantum Materials Database"}, "ground_state": {"method": "r²SCAN+rVV10", "program": "our DFT code", "energy_above_hull_meV_per_atom": 0, "magnetic_order": "none"}, "notes_on_the_results": {"notes": ["As the Fermi level rises through the gap, the defect's charge goes from +1 to −1. (+1/−1) lies 2.84 eV above the valence-band top and 0.89 eV below the conduction-band bottom. It takes more than one electron at once (negative U), and there the charge 0 lies 0.23 eV higher.", "Counting from the valence-band top, the study from r²SCAN+rVV10's energies, in HSE06's gap of 3.1 eV, has (+1/0) at 2.40 eV; (0/−1) at 2.47 eV. That puts (+1/0) 0.75 eV and (0/−1) 0.67 eV below HSE06's conduction-band bottom. That study's energy at a charge of 0 isn't plain r²SCAN's, whose self-interaction tends to spread a carrier. The trapped electron's energy is taken from its orbital, as calculated in the same structure without that carrier. Not all of that study's levels are settled.", "At a charge of +1, it has 1 In at 2.76 Å and 5 Ba at 3.24 to 3.79 Å, where Se had 1 In at 2.55 Å and 5 Ba at 3.14 to 3.63 Å. At a charge of −1, it has 1 In at 3.01 Å, 3 Ba at 3.09 to 3.20 Å and 1 Br at 3.39 Å, where Se had 1 In at 2.55 Å and 3 Ba at 3.14 to 3.44 Å (of which 1 Ba is now 4.27 Å away), and lies 1.3 Å off the site, and one In atom has moved 0.8 Å towards the defect's site.", "With self-interaction taken out, the study in r²SCAN traps an electron 0.75 eV from the conduction-band bottom, at a charge of 0. Methods can differ by half an eV or more on such a carrier, even on one structure."], "on_the_method": {"known_error": "This sort of defect wasn't checked systematically, but donors' levels deeper than 0.1 eV were 0.4 eV from measured ones on average, and anion vacancies' 0.2 eV."}}, "run_times": {"this_property": ["Our DFT code, r²SCAN DFPT permittivity and Born charges with their ground state (18 atoms, 32 k-points, further k-points of its own for the field's response): 26 s on 16 vCPUs (AMD EPYC).", "Our DFT code, RPA@r²SCAN dielectric matrix at one q-point with its ground state (18 atoms, 1 k-point, 2,347 empty bands, 100 eV screening cutoff): 78 s on 16 vCPUs (Intel Xeon).", "Our DFT code, DD-RSH-CAM single point (18 atoms, 16 k-points): 91 s on 16 vCPUs (Intel Xeon).", "Our DFT code, DD-RSH-CAM's screened stand-in single point with band energies (18 atoms, 16 k-points, bands at 2 k-points): 3.4 min on 16 vCPUs (Intel Xeon).", "Our DFT code, r²SCAN single point, 2 runs (18 atoms): 13 s (16 k-points) and 21 s (75 k-points) on 4 vCPUs (AMD EPYC).", "Our DFT code, r²SCAN single point with band energies (18 atoms, 16 k-points, bands at 37 k-points): 15 s on 16 vCPUs (AMD EPYC).", "Our DFT code, r²SCAN single point with band energies, 2 runs (18 atoms, 16 k-points): 19 s (bands at 6 k-points) and 26 s (bands at 13 k-points) on 4 vCPUs (AMD EPYC).", "Our DFT code, HSE06 single point with band energies (18 atoms, 16 k-points, bands at 2 k-points): 2.0 min on 16 vCPUs (Intel Xeon).", "Our DFT code, r²SCAN single point with band energies (18 atoms, 32 k-points, bands at 4 k-points): 9 s on 4 vCPUs (AMD EPYC).", "Our DFT code, r²SCAN DFPT Γ-point phonons, permittivity and Born charges with their ground state (18 atoms, 32 k-points, further k-points of its own for the field's response): 92 s on 16 vCPUs (Intel Xeon).", "pydefect, finite-size charge corrections, 17 runs: 2 to 3 s each on 4 vCPUs (AMD EPYC), summing to 42 s.", "Its runs, timed or not, include those on the perfect crystal, and the semilocal search for the defect's structures."]}}